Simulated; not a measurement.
{"formula": "Ga3Ge", "space_group": "P4/mmm", "property": "relaxed structure and formation energy", "method": {"name": "r²SCAN", "program": "dft", "known_error": "On alloys and other crystals with few anions or none in our tests, it missed measured formation enthalpies by 0.05 eV per atom and volumes by 1.5% on average. Its competing phases and elements may have used any of our builds. Put on one zero, their energies agreed within 0.13 meV per atom in nine of ten, but about one magnetic run in fifty ended in another state."}, "notes": ["The hull is built from a list of measured and predicted phases of these elements, in the same method. Most of those were relaxed by a learned potential and then loosely by DFT, which in a few left the potential's cell as it was.", "The states at the Fermi level are averaged over about 0.1 eV.", "A label such as Ga1 counts that element's sites, in the structure's order.", "The formation energy is relative to α-Ga and diamond Ge."], "caution": "Some of these results are doubtful; see the notes after them.", "values": {"formation_energy_eV_per_atom": 0.251, "energy_above_hull_meV_per_atom": 251, "cohesive_energy_eV_per_atom": 2.85, "band_gap_eV": 0.0, "states_at_fermi_level_per_eV_per_atom": 0.39, "unenhanced_sommerfeld_coefficient_mJ_per_K2_per_mol_of_atoms": 0.91, "density_g_per_cm3": 6.39, "volume_Å3_per_atom": 18.31, "magnetic_order": "none", "dimensions_of_bonding": 3, "is_polar": false, "nearest_neighbours_Å": {"Ga–Ga": 2.78, "Ge–Ge": 2.78}, "neighbours": {"Ga1": "10 Ga (2 at 2.78 and 8 at 2.92 Å)", "Ga2": "6 Ga (2 at 2.78 and 4 at 2.92 Å) and 4 Ge at 2.92 Å", "Ge": "2 Ge at 2.78 Å and 8 Ga at 2.92 Å"}, "lowest_mixture_of_other_formulas": [{"formula": "Ga", "share_of_atoms": 0.75}, {"formula": "Ge", "share_of_atoms": 0.25}], "energy_above_that_mixture_meV_per_atom": 251}, "structure": {"cell": {"a": 5.132, "c": 2.782}, "sites": [["Ga", "1a", 0, 0, 0], ["Ga", "2e", 0, 0.5, 0.5], ["Ge", "1c", 0.5, 0.5, 0]], "relaxed_in": "r²SCAN", "before_relaxation": {"source": "a calculated one from the Alexandria database", "space_group": "Pmm2", "cell": {"a": 3.142, "b": 4.926, "c": 4.925}, "sites": [["Ga", "1a", 0, 0, 0], ["Ga", "1b", 0, 0.5, 0.4769], ["Ga", "1c", 0.5, 0, 0.5001], ["Ge", "1d", 0.5, 0.5, 0.9762]]}}, "notes_on_the_results": {"notes": ["DFT reaches this structure both by itself and after a learned potential has taken the relaxation's first steps. No distortion of lower symmetry was looked for, except any that an order of spins or orbitals brings, so the crystal may be unstable against one.", "In a separate calculation of its elastic constants at 0 K, a strain lowered the structure's energy, so it came out mechanically unstable. These values are for it undistorted.", "The crystal's relaxation began in space group Pmm2 with 4 atoms in the primitive cell, and ended within 0.03 Å of the higher symmetry of space group P4/mmm.", "Another structure of this formula, one from the Materials Project in space group Pm-3m, lies 3 meV per atom below the crystal, which counts as a tie, and has nearly the same volume.", "No lower state came from starting with parallel or opposed spins."]}, "run_times": {"relaxation_and_ground_state": ["The learned potential PET-MAD, first guess at the structure, which DFT may not use (4 atoms): 12 s on 4 vCPUs (AMD EPYC).", "r²SCAN single point, 13 runs: from 6 s (4 atoms, 450 k-points, light settings) to 13 s (8 atoms, 240 k-points, spin-polarised, light settings) on 4 vCPUs (AMD EPYC), summing to 2.0 min.", "r²SCAN relaxation, 4 runs (4 atoms): from 7 s (504 k-points, 2 steps) to 31 s (504 k-points, 14 steps) on 4 vCPUs (AMD EPYC), summing to 70 s.", "r²SCAN relaxation (4 atoms, 2,754 k-points, 5 steps): 14 s on 16 vCPUs (AMD EPYC).", "r²SCAN single point with band energies (4 atoms, 560 k-points, bands at 455 k-points): 13 s on 4 vCPUs (AMD EPYC).", "Together these used 18 vCPU-minutes."]}}